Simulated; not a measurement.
{"formula": "YAgMgF6", "space_group": "P4_2nm", "property": "electronic permittivity and Born charges", "method": {"name": "HSE06 perturbation theory, with the ions held, on the structure from r²SCAN", "program": "dft", "known_error": "In our tests of HSE06 on 19 crystals without moments, the electronic permittivity was typically 2% from the measured one, and at worst 35% too low."}, "notes": ["The indices and the reflectance, at normal incidence, hold well below the gap and above the vibrations, and the polarisability is by Clausius and Mossotti's relation. A single permittivity is a mean over directions, and the single index and the reflectance follow from the mean electronic permittivity. The principal indices are listed lowest first, and the birefringence is their spread.", "Tensors have x along a and y in the plane of a and b, and a Born tensor is that of the atom at its site's listed position, with a row for each direction of the field. An element's sites are numbered in the structure's order.", "The structure's stability wasn't tested in HSE06.", "The remaining notes are on the crystal's structure and ground state.", "r²SCAN puts Cu's and Ag's filled d levels too high, so such a compound's gap is typically 1 to 2 eV too narrow, and can close."], "structure": {"cell": {"a": 5.111, "c": 10.054}, "sites": [["Ag", "2a", 0, 0, 0], ["Y", "2a", 0, 0, 0.3283], ["Mg", "2a", 0, 0, 0.6669], ["F", "4c", 0.1736, 0.1736, 0.5092], ["F", "4c", 0.2011, 0.2011, 0.8031], ["F", "4c", 0.2267, 0.2267, 0.1856]], "relaxed_in": "r²SCAN", "starting_structure": "a calculated one from the Alexandria database"}, "values": {"electronic_permittivity": 2.17, "refractive_index": 1.47, "principal_refractive_indices": [1.462, 1.462, 1.493], "birefringence": 0.031, "reflectance_below_the_gap": 0.036, "electronic_polarisability_Å3_per_formula_unit": 8.78, "electronic_permittivity_tensor": [[2.14, 0, 0], [0, 2.14, 0], [0, 0, 2.23]], "born_charges_e": [{"site": "Ag", "mean": 1.29, "tensor": [[1.3, -0.14, 0], [-0.14, 1.3, 0], [0, 0, 1.29]]}, {"site": "Y", "mean": 3.58, "tensor": [[3.47, -0.15, 0], [-0.15, 3.47, 0], [0, 0, 3.8]]}, {"site": "Mg", "mean": 2.15, "tensor": [[2.12, -0.1, 0], [-0.1, 2.12, 0], [0, 0, 2.22]]}, {"site": "F1", "mean": -1.16, "tensor": [[-1.08, -0.36, -0.16], [-0.36, -1.08, -0.16], [-0.14, -0.14, -1.34]]}, {"site": "F2", "mean": -1.18, "tensor": [[-1.25, -0.5, -0.02], [-0.5, -1.25, -0.02], [0.01, 0.01, -1.05]]}, {"site": "F3", "mean": -1.16, "tensor": [[-1.11, -0.4, 0.13], [-0.4, -1.11, 0.13], [0.13, 0.13, -1.27]]}]}, "ground_state": {"method": "r²SCAN", "program": "dft", "energy_above_hull_meV_per_atom": 92, "magnetic_order": "none"}, "run_times": {"this_property": ["HSE06 single point (18 atoms, 8 k-points): 13 s on 16 vCPUs (Intel Xeon).", "HSE06 DFPT permittivity and Born charges with their ground state (18 atoms, 8 k-points, further k-points of its own for the field's response): 96 s on 16 vCPUs (Intel Xeon).", "Together these used 29 vCPU-minutes."]}}